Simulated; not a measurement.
{"formula": "Ba2LaInSe5", "space_group": "Cmc2_1", "property": "electronic permittivity and Born charges", "method": {"name": "HSE06 perturbation theory, with the ions held, on the structure from r²SCAN+rVV10", "program": "dft", "known_error": "In our tests of HSE06 on 19 crystals without moments, the electronic permittivity was typically 2% from the measured one, and at worst 35% too low."}, "notes": ["The indices and the reflectance, at normal incidence, hold well below the gap and above the vibrations, and the polarisability is by Clausius and Mossotti's relation. A single permittivity is a mean over directions, and the single index and the reflectance follow from the mean electronic permittivity. The principal indices are listed lowest first, and the birefringence is their spread.", "Tensors have x along a and y in the plane of a and b, and a Born tensor is that of the atom at its site's listed position, with a row for each direction of the field. An element's sites are numbered in the structure's order.", "The structure's stability wasn't tested in HSE06.", "The remaining notes are on the crystal's structure and ground state.", "The gap in r²SCAN+rVV10 is typically 20 to 30% too narrow, by our tests."], "caution": "Some of these results are doubtful; see the notes after them.", "structure": {"cell": {"a": 4.371, "b": 19.093, "c": 13.319}, "sites": [["Ba", "4a", 0, 0.1147, 0], ["Ba", "4a", 0, 0.1285, 0.3655], ["La", "4a", 0, 0.2103, 0.6643], ["In", "4a", 0, 0.4501, 0.2454], ["Se", "4a", 0, 0.0451, 0.6343], ["Se", "4a", 0, 0.291, 0.015], ["Se", "4a", 0, 0.3175, 0.3191], ["Se", "4a", 0, 0.3615, 0.6805], ["Se", "4a", 0, 0.4945, 0.9179]], "relaxed_in": "r²SCAN+rVV10", "starting_structure": "a calculated one from the Alexandria database"}, "values": {"electronic_permittivity": 5.98, "refractive_index": 2.45, "principal_refractive_indices": [2.405, 2.433, 2.496], "birefringence": 0.091, "reflectance_below_the_gap": 0.176, "electronic_polarisability_Å3_per_formula_unit": 41.4, "electronic_permittivity_tensor": [[6.23, 0, 0], [0, 5.79, 0], [0, 0, 5.92]], "born_charges_e": [{"site": "Ba1", "mean": 2.66, "tensor": [[2.53, 0, 0], [0, 2.6, 0.26], [0, 0.19, 2.86]]}, {"site": "Ba2", "mean": 2.75, "tensor": [[2.78, 0, 0], [0, 2.7, -0.28], [0, 0.09, 2.78]]}, {"site": "La", "mean": 3.7, "tensor": [[4.42, 0, 0], [0, 3.71, -0.36], [0, -0.3, 2.97]]}, {"site": "In", "mean": 2.81, "tensor": [[3.09, 0, 0], [0, 2.91, 0.04], [0, 0.15, 2.43]]}, {"site": "Se1", "mean": -2.14, "tensor": [[-2.76, 0, 0], [0, -2.15, -0.07], [0, 0.07, -1.52]]}, {"site": "Se2", "mean": -2.64, "tensor": [[-3.33, 0, 0], [0, -1.87, 0.03], [0, 0.04, -2.72]]}, {"site": "Se3", "mean": -2.44, "tensor": [[-2.57, 0, 0], [0, -2.5, -0.15], [0, -0.14, -2.25]]}, {"site": "Se4", "mean": -2.58, "tensor": [[-2.22, 0, 0], [0, -3.07, -0.06], [0, -0.14, -2.45]]}, {"site": "Se5", "mean": -2.13, "tensor": [[-1.94, 0, 0], [0, -2.34, 0.04], [0, 0.08, -2.1]]}]}, "ground_state": {"method": "r²SCAN+rVV10", "program": "dft", "energy_above_hull_meV_per_atom": 3, "magnetic_order": "none"}, "notes_on_the_results": {"notes": ["Those differ slightly, which adds to the error of any difference between the runs, and can by itself fail a check.", "The field's k-mesh was a little too coarse. So HSE06's response is corrected by two thirds of the change that r²SCAN shows from that mesh to a converged one, since HSE06's electronic permittivity changed by about that share in our tests. Uncorrected, the mean electronic permittivity is 5.92.", "Where the gap without exact exchange is narrow or closed, as it is here, HSE06's electronic permittivity can be far off."]}, "run_times": {"this_property": ["HSE06 single point (18 atoms, 20 k-points): 46 s on 16 vCPUs (AMD EPYC).", "HSE06 DFPT permittivity and Born charges with their ground state (18 atoms, 20 k-points): 45 min on 32 vCPUs (Intel Xeon).", "r²SCAN DFPT permittivity and Born charges with their ground state (18 atoms, 20 k-points): 4.9 min on 16 vCPUs (Intel Xeon).", "r²SCAN DFPT permittivity and Born charges with their ground state (18 atoms, 81 k-points, further k-points of its own for the field's response): 3.5 min on 16 vCPUs (Intel Xeon).", "Together these used 26 vCPU-hours."]}}